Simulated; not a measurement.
{"formula": "HgZnS2", "space_group": "Cm", "property": "point defect", "of": {"defect": "Fe on Zn's site", "site": ["Zn", "2a", 0.4916, 0, 0.4785]}, "method": {"name": "r²SCAN supercell at one k-point, searched from several starting structures in PBEsol, corrected for its size, and set against HSE06's band edges", "program": "VASP 6.6.1, with our DFT code for the band edges and the permittivity, and pydefect 0.10.1 for the correction", "known_error": "Twenty-nine levels of Ti to Cu, nearly all in tetrahedral semiconductors, were 0.2 eV from measured ones on average, but both in gaps of over 3.5 eV were 0.8 too high; formation energies were 0.5 eV off for Schottky and Frenkel pairs, nearly all in halides, and a like calculation of neutral oxygen vacancies was 0.8 eV off."}, "notes": ["An electron that might trap itself beside it wasn't sought. Only the nearest neighbours are listed, so longer bonds may be left out."], "caution": "Some of these results are doubtful; see the notes after them.", "values": {"host_band_gap_eV": 1.52, "stable_charges": [1, 0], "further_charges_may_be_stable": true, "transition_levels": [{"charges": "+1/0", "above_valence_band_eV": 0.94, "below_conduction_band_eV": 0.58}], "formation_energy_with_fermi_level_at_valence_band_top_eV": {"+1": -0.7, "0": 0.24, "-1": 2.32}, "formation_energy_with_fermi_level_in_mid_gap_eV": 0.06, "growth_for_these_energies": {"favours_the_defect": "most", "chemical_potentials_from_elements_at_0_K_eV": {"Fe": -0.67, "Zn": -1.48}, "in_equilibrium_with": ["the phases into which the crystal would decompose, in its place", "elemental Hg", "solid HgS from the Materials Project", "solid ZnS from the Materials Project", "solid Fe₄S₅ from Alexandria"]}, "unpaired_electrons": {"+1": 5, "0": 4}, "capture_of_a_carrier": {"charge_before": 0, "captures": "hole", "zero_phonon_line_eV": 0.94, "relaxation_energy_eV": 0.26, "mean_phonon_energy_meV": 32, "huang_rhys_factor": 8.1, "classical_barrier_to_nonradiative_capture_eV": 0.46, "emission_peak_if_radiative_eV": 0.69, "emission_width_at_300_K_eV": 0.29}}, "structure": {"cell": {"a": 13.21, "b": 3.96, "c": 6.98, "beta": 99.4}, "sites": [["Hg", "2a", 0, 0, 0], ["Hg", "2a", 0.2428, 0, 0.7271], ["Zn", "2a", 0.4916, 0, 0.4785], ["Zn", "2a", 0.7483, 0, 0.2392], ["S", "2a", 0.1968, 0, 0.0686], ["S", "2a", 0.4386, 0, 0.7799], ["S", "2a", 0.6703, 0, 0.5165], ["S", "2a", 0.9279, 0, 0.317]], "relaxed_in": "r²SCAN", "starting_structure": "a calculated one from the Alexandria database"}, "ground_state": {"method": "r²SCAN", "program": "our DFT code", "energy_above_hull_meV_per_atom": 29, "magnetic_order": "none"}, "notes_on_the_results": {"notes": ["Charges from +4 to −2 were calculated, in a supercell of 48 atoms whose images lie 10.6 Å apart. There, at one mean-value k-point, away from Γ, VASP relaxed 35 defect structures with PBEsol, and then, with r²SCAN, the best at each charge that the defect held. A relaxation stops, often at its first step in the second functional, once it is predicted to gain under 4 meV more in the first or 8 meV in the second, and that gain is counted. One that runs out of steps may have up to 50 meV left. The size correction (after Kumagai and Oba) uses a static permittivity of 12.5 to 16.0 by axis. Of two sites it is on the one that is lowest at a charge of 0, by 0.07 eV in PBEsol. Its other charges were started only there, and on another site its levels may differ.", "Aligned by the mean electrostatic potential, HSE06's valence-band top lies 0.38 eV below r²SCAN's, and its conduction-band bottom 0.24 eV above r²SCAN's, whose gap is 0.90 eV with the supercell's settings. These values leave out spin–orbit coupling, which hardly changes the ground state's gap. Unless it is said below, a deep level stays put while those edges move, so its depth changes by that edge's shift.", "At a charge of 0, with four unpaired electrons and 93% of the atoms' spin on one Fe, it has 4 S at 2.31 to 2.36 Å, where Zn had 4 S at 2.32 to 2.36 Å. At a charge of +1, with five unpaired electrons and 83% of the atoms' spin on one Fe, it has 4 S at 2.27 to 2.33 Å, where Zn had 4 S at 2.32 to 2.36 Å.", "These energies put the crystal 29 meV per atom above its competing phases of other formulas, which is within the functional's error, so it is taken as level with them, which narrows the chemical potentials' range or fixes them.", "At a charge of 0 the defect can capture a hole from the valence-band top, which frees 0.94 eV. The atoms then move, by 2.5 amu^½ Å in mass-weighted distance, and give 0.26 eV to phonons, so the emission peaks at 0.69 eV. Of that relaxation, 0.13 eV is the correction for the cell's size, mostly for the ions' polarisation beyond it. The motion and its forces are only those within the cell. By the forces that set off that motion, the phonons' mean energy is 32 meV, and so the Huang–Rhys factor is 8.1. That makes the band 0.21 eV wide at half its height in the cold, and 0.29 eV at 300 K. The two states' parabolas cross 0.46 eV up, which is the classical barrier to capture without light. Any error in HSE06's gap passes into these energies. Stiff modes rule the phonons' mean energy, so the Huang–Rhys factor is a lower bound. This isn't the light of a transition within Fe's own d or f shells, which wasn't calculated. In our tests in GaN, this method's emission peaks were 0.15 to 0.9 eV too low.", "Where Fe has a partly filled d or f shell, its levels are less sure, since r²SCAN misplaces such a shell. At a charge of +2 a state with four unpaired electrons lay lowest in PBEsol, but had some of its charge in a band. So the one that was kept, with two unpaired electrons, may be an excited state, and that charge more stable than it seems. At a charge of +3 a state with five unpaired electrons lay lowest in PBEsol, but had some of its charge in a band. So the one that was kept, with one unpaired electron, may be an excited state, and that charge more stable than it seems.", "These numbers aren't settled, and are only for information. With the Fermi level at the valence-band top, the formation energy came out at 0.71 eV at a charge of +3 and 0.47 eV at +2.", "With the Fermi level at the valence-band top, the formation energy is 2.09 eV at a charge of +4 and 4.99 eV at −2. By these runs those charges are never stable, and in a larger cell the defect may not keep them.", "With the Fermi level less than 0.70 eV above the valence-band top its energy is below zero, so it would form until it had pushed the Fermi level back.", "The remaining notes are on the crystal's structure and ground state.", "Without spin–orbit coupling, a narrow gap in r²SCAN of a compound of Sb, Te, Hg or Tl can be too wide as well as too narrow."]}, "run_times": {"this_property": ["Our DFT code, r²SCAN single point (8 atoms, 60 k-points): 12 s on 4 vCPUs (Intel Xeon).", "Our DFT code, HSE06 single point (8 atoms, 80 k-points): 56 s on 16 vCPUs (Intel Xeon).", "Our DFT code, r²SCAN single point with band energies (8 atoms, 135 k-points, bands at 4 k-points): 21 s on 4 vCPUs (Intel Xeon).", "Our DFT code, r²SCAN DFPT Γ-point phonons, permittivity and Born charges with their ground state (8 atoms, 128 k-points, further k-points of its own for the field's response): 67 s on 16 vCPUs (AMD EPYC).", "pydefect, finite-size charge corrections, 42 runs: 2 to 3 s each on 4 vCPUs, summing to 1.8 min.", "Its runs, timed or not, include those on the perfect crystal, and any on an element, but not those behind its hull of competing phases."]}}